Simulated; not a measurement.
{"formula": "Li2HfPd2", "space_group": "I4/mmm", "property": "relaxed structure and formation energy", "method": {"name": "r²SCAN", "program": "dft", "known_error": "On alloys and other crystals with few anions or none in our tests, it missed measured formation enthalpies by 0.05 eV per atom and volumes by 1.5% on average. Its competing phases and elements may have used any of our builds. Put on one zero, their energies agreed within 0.13 meV per atom in nine of ten, but about one magnetic run in fifty ended in another state."}, "notes": ["A learned potential took the relaxation's first steps, and DFT finished it. No distortion of lower symmetry was looked for, except any that an order of spins or orbitals brings, so the crystal may be unstable against one.", "The values with spin–orbit coupling rest on a further run, with no atom moved. All the others leave it out.", "The hull is built from a list of measured and predicted phases of these elements, in the same method. Most of those were relaxed by a learned potential and then loosely by DFT, which in a few left the potential's cell as it was.", "In our tests the cohesive energies of 22 transition metals missed by 0.4 eV per atom on average, and a compound carries its elements' errors in proportion.", "The states at the Fermi level are averaged over about 0.1 eV.", "The formation energy is relative to bcc Li, hcp Hf and fcc Pd (ferromagnetic in r²SCAN, unlike the real metal; the moments lower that metal by about 10 meV per Pd atom).", "Our list of phases has no other structure of this formula, so none was compared."], "values": {"formation_energy_eV_per_atom": -0.535, "energy_above_hull_meV_per_atom": 0, "cohesive_energy_eV_per_atom": 4.08, "band_gap_eV": 0.0, "states_at_fermi_level_per_eV_per_atom": 0.44, "unenhanced_sommerfeld_coefficient_mJ_per_K2_per_mol_of_atoms": 1.04, "density_g_per_cm3": 8.31, "volume_Å3_per_atom": 16.2, "magnetic_order": "none", "formation_energy_with_spin_orbit_eV_per_atom": -0.535, "band_gap_with_spin_orbit_eV": 0.0, "states_at_fermi_level_with_spin_orbit_per_eV_per_atom": 0.45, "dimensions_of_bonding": 3, "is_polar": false, "nearest_neighbours_Å": {"Li–Li": 2.72, "Hf–Pd": 2.77}, "neighbours": {"Li": "4 Li at 2.72 Å, 5 Pd (4 at 2.78 and 1 at 2.95 Å) and 1 Hf at 3.04 Å", "Hf": "8 Pd at 2.77 Å, 2 Li at 3.04 Å and 4 Hf at 3.29 Å", "Pd": "4 Hf at 2.77 Å, 5 Li (4 at 2.78 and 1 at 2.95 Å) and 1 Pd at 3.02 Å"}, "lowest_mixture_of_other_formulas": [{"formula": "LiHfPd2", "space_group": "P4/mmm", "share_of_atoms": 0.587, "formation_energy_eV_per_atom": -0.627, "structure_is_from": "OQMD"}, {"formula": "Li15Pd4", "space_group": "I-43d", "share_of_atoms": 0.253, "formation_energy_eV_per_atom": -0.232, "structure_is_from": "the Materials Project"}, {"formula": "LiHfPd", "space_group": "P4/nmm", "share_of_atoms": 0.16, "formation_energy_eV_per_atom": -0.486, "structure_is_from": "Alexandria"}], "energy_above_that_mixture_meV_per_atom": -31}, "structure": {"cell": {"a": 3.286, "c": 15.003}, "sites": [["Li", "4e", 0, 0, 0.2026], ["Hf", "2a", 0, 0, 0], ["Pd", "4e", 0, 0, 0.3995]], "relaxed_in": "r²SCAN", "before_relaxation": {"source": "a guess, made by putting other elements into another crystal's structure, and relaxing or resizing it with learned potentials", "space_group": "I4/mmm", "cell": {"a": 3.302, "c": 14.918}, "sites": [["Li", "4e", 0, 0, 0.2007], ["Hf", "2a", 0, 0, 0], ["Pd", "4e", 0, 0, 0.4004]]}}, "notes_on_the_results": {"notes": ["The relaxed crystal is itself among the listed phases, one built by analogy with a form of HfPd₂Cd₂.", "No lower state came from starting with parallel or opposed spins."]}, "run_times": {"relaxation_and_ground_state": ["The learned potential PET-MAD, first guess at the structure, which DFT may not use (5 atoms): 12 s on 4 vCPUs (AMD EPYC).", "r²SCAN single point, 9 runs: from 7 s (5 atoms, 576 k-points, light settings) to 27 s (10 atoms, 256 k-points, spin-polarised, light settings) on 4 vCPUs (Intel Xeon), summing to 1.9 min.", "r²SCAN single point (10 atoms, 288 k-points, spin-polarised, light settings): 13 s on 16 vCPUs (Intel Xeon).", "r²SCAN relaxation, 2 runs (5 atoms): 20 s (512 k-points, 7 steps) and 23 s (1,125 k-points, 6 steps) on 4 vCPUs (Intel Xeon).", "r²SCAN single point with band energies (5 atoms, 576 k-points, bands at 223 k-points): 13 s on 4 vCPUs (Intel Xeon).", "r²SCAN single point with density of states (5 atoms, 243 k-points, 1,944-point k-mesh for the density of states): 9 s on 4 vCPUs (Intel Xeon).", "r²SCAN+SOC single point with density of states (5 atoms, 243 k-points, 1,944-point k-mesh for the density of states): 10 s on 16 vCPUs (Intel Xeon).", "Together these used 19 vCPU-minutes."]}}